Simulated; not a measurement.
{"formula": "MgHf2Ti", "space_group": "P4/mmm", "property": "Bader charges", "method": {"name": "r²SCAN, with Bader's analysis of the density", "program": "our DFT code", "known_error": "In our tests on over 100 crystals, our DFT code's and VASP's mean charges of an element differed by 0.01 e in the median, and by about 0.3 e at most, in perchlorates, where our DFT code's match a calculation with all the electrons."}, "notes": ["A Bader charge is not an oxidation state: in a salt it's usually smaller, and in an alloy it also counts how the atoms share the space.", "Our own script averages the atoms' charges, and gives any maximum of the density on a bond between two like atoms of a non-metal or metalloid to those atoms.", "Electrons between the atoms, as in an electride, count as an atom's unless the density has a maximum there.", "The values leave out spin–orbit coupling."], "values": {"mean_charges_e": {"Mg": 1.25, "Hf": -0.94, "Ti": 0.63}, "mean_basin_volumes_Å3": {"Mg": 9.1, "Hf": 30.5, "Ti": 14.0}}, "structure": {"cell": {"a": 3.011, "c": 9.281}, "sites": [["Mg", "1a", 0, 0, 0], ["Hf", "2h", 0.5, 0.5, 0.2761], ["Ti", "1b", 0, 0, 0.5]], "relaxed_in": "r²SCAN", "starting_structure": "a calculated one from the Alexandria database"}, "ground_state": {"method": "r²SCAN", "program": "our DFT code", "energy_above_hull_meV_per_atom": 65, "magnetic_order": "none"}, "run_times": {"this_property": ["Our DFT code, r²SCAN single point with Bader charges (4 atoms, 2,420 k-points): 28 s on 4 vCPUs (AMD EPYC)."]}}